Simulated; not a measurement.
{"step": "Ti(CH3)* + H* → Ti* + CH4*", "face": "C49-TiSi₂(021)", "about": "Part of a network of reactions for the thermal atomic layer deposition of TiSi2 on itself. The slab was cut from the crystal at rev-vdW-DF2's lattice (a = 3.537, b = 13.585, c = 3.572 Å), and is 8.6 Å thick, with its lowest 56% of atoms held and Si outermost. In rev-vdW-DF2 it had the lowest surface energy, by only 0.1%, of 34 endings of 9 low-index faces that aren't polar, each in its smallest cell, at chemical potentials midway between those of the film's equilibria with its two neighbouring solids. In rev-vdW-DF2's tests of this slab with Cl, CO and an adatom, a finer k-mesh than the energies' moved an energy of adsorption by up to 0.010 eV (0.7%), a wider cell (where the site was the same) by 0.01 eV (0.8%), and more held layers by 0.04 eV (3.3%), where the percentages are of those energies' mean size. By rev-vdW-DF2's static energies this ending would take up more Si even at the film's Si-poor limit, so a lone fragment here binds to a face that would probably be partly covered. The solid TiSi2 of a cycle's reactions is the usual form, against which this one's static energy is -0.015 eV an atom in rev-vdW-DF2. The film is taken to be this form of the crystal, though it may grow in another, or be amorphous.", "method": "Plane-wave PAW DFT in our DFT code. rev-vdW-DF2 made the structures and vibrations, from starts that learned potentials proposed, and r²SCAN+rVV10, optB88-vdW and RPBE are single points on those structures. optB88-vdW is close kin to rev-vdW-DF2, so their agreement shows little, and RPBE has no dispersion, so it binds large fragments too weakly. A star marks what is adsorbed. Each fragment is alone in its cell on a clean face, where a film that grows is crowded and rough. Energies are electronic, with no zero-point energy unless they say so. The slab is Ti30Si60, with its lowest 50 atoms held, in a cell of 1.36 nm² by 25 Å, with a dipole correction. Its k-mesh is 2×2 shifted for structures and 3×3 for energies, which are extrapolated from a Gaussian smearing of 0.2 eV. Each energy had a search for lower electronic states. rev-vdW-DF2's also tested for a magnet, and the other methods have spin only where it found one. Wavenumbers are with the slab held still, so by the reduced mass the stretch of a bond to one of its atoms is too low, by up to about half where that atom is much the lighter. Reactants and products are each at their lowest found, and apart, from runs that aren't among those timed here. Atoms count as bonded within 1.22 times the sum of their covalent radii plus 0.1 Å, and hollows of different stacking aren't told apart.", "search": "The learned potential PET-MAD began 18 scans and 40 guesses with the bonds half made, and refined the lowest, which it also tried at 24 other places. Another learned potential climbed from 32 copies of the lowest tops. DFT tried 1 of the lowest paths, and a lower one may exist. Moves between sites and conformers are taken to be faster than the step. One calculator jumped between all these structures, which is the likely cause of any warning on its trajectory's energy.", "known_errors": ["Against 15 barriers of small molecules on Ru, Rh, Ir and NiAl, derived from measurements (three are those of functionals that match molecular beams, one of them RPBE), the mean absolute error was 0.41 eV (46% of the mean size) in rev-vdW-DF2, 0.50 (55%) in r²SCAN+rVV10, 0.35 (39%) in optB88-vdW and 0.16 (18%) in RPBE. On average rev-vdW-DF2 put the 7 from the gas 0.56 eV (77%) too low, the 5 splittings on the surface 0.29 eV (31%) too low and the 3 recombinations 0.28 eV (22%) too high. In rev-vdW-DF2, 29 differences between them of over 0.2 eV (0.87 on average) were 58% off, and 86% had the right sign. So rev-vdW-DF2 missed our pass mark (0.2 eV and 25%, with differences under 50% off and 85% right in sign). RPBE met it. Trends between faces are barely tested. No measured case had a halogen, a precursor or a large ligand, or was on Mo or a silicide.", "In all 26 whole reactions that were checked against tabulated enthalpies (of metal halides, carbonyls and RuO₄), all four methods put the way from the gaseous precursor to the film too far uphill, by a mean 1.6 to 1.9 eV a molecule (47% to 57% of the mean size). Their spread doesn't show this error, and how it's shared among the steps is unknown.", "A random 162 steps were searched again on PET-MAD alone, about three times as hard and from another seed. In rev-vdW-DF2 its top was over 0.1 eV lower (about 14% of a typical barrier) in 24, and that much higher in 11. Only 10 of the lower ones were converged saddles that lead to the products, and those were at most 0.5 eV lower.", "As a test of the program alone, VASP made r²SCAN+rVV10 single points on the same structures for 1099 steps of smaller fragments without spin. Its barriers differed from our DFT code's by a mean 0.004 eV (0.6% of their mean size), and by at most 0.03."], "outcome": "The top is a saddle that was converged on DFT's forces, with a negative curvature along its mode. DFT relaxations from its two sides gave the structures before and after it. Those could stop at 0.05 eV/Å, so either may be a shelf and no true minimum. It's the highest point of a path of several stages, not all of which DFT followed.", "top_above_the_reactants_eV": {"rev-vdW-DF2": 0.95, "r²SCAN+rVV10": 1.05, "optB88-vdW": 0.93, "RPBE": 0.77, "range": "0.28 eV, 30% of their mean size (0.12 eV without RPBE)"}, "reaction_energy_eV": {"rev-vdW-DF2": 0.19, "r²SCAN+rVV10": 0.33, "optB88-vdW": 0.14, "RPBE": -0.12, "range": "0.45 eV, 231% of their mean size (0.19 eV without RPBE)", "signs": "differ, but only by RPBE's"}, "rates": {"about": "By transition-state theory, at kT/h over the highest in free energy of the top and the two sides, with no tunnelling, diffusion or count of equivalent paths. Where two fragments meet, a constant is per site, and is to be multiplied by both coverages. The adsorbate's atoms vibrate harmonically on a rigid slab, with imaginary modes and those under 50 cm⁻¹ raised to that, which understates the entropy of what is loosely bound.", "°C": [200, 300, 400], "forward": {"rev-vdW-DF2_zero_point_change_to_the_top_eV": -0.06, "rev-vdW-DF2_prefactor_over_the_top_at_300_°C_per_s": "5.8e+13", "log10_rate_constant_per_s": {"rev-vdW-DF2": [4.2, 6.0, 7.2], "r²SCAN+rVV10": [3.1, 5.1, 6.4], "optB88-vdW": [4.4, 6.1, 7.3], "RPBE": [6.1, 7.5, 8.5], "range": [3.0, 2.4, 2.1], "range_without_RPBE": [1.3, 1.0, 0.9]}}, "backward": {"rev-vdW-DF2_zero_point_change_to_the_top_eV": -0.17, "rev-vdW-DF2_prefactor_over_the_top_at_300_°C_per_s": "8.7e+10", "log10_rate_constant_per_s": {"rev-vdW-DF2": [4.7, 5.8, 6.6], "r²SCAN+rVV10": [5.1, 6.1, 6.9], "optB88-vdW": [4.4, 5.5, 6.3], "RPBE": [3.3, 4.6, 5.6], "range": [1.8, 1.5, 1.3], "range_without_RPBE": [0.7, 0.6, 0.6]}}}, "in_rev-vdW-DF2": {"apart": {"Ti(CH3)*": "Ti to 4 Si and 2 Ti; C to 1 Si", "H*": "H to 1 Si", "Ti*": "Ti to 4 Si and 2 Ti", "CH4*": "no bond to the slab"}, "along_the_path": {"before": {"eV_against_the_top_on_the_structures_mesh": -0.3, "parting_Ti1–C2_Å": 2.09, "forming_C2–H6_Å": 2.56, "bonded": "Ti to 4 Si and 2 Ti; H to 1 Si"}, "top": {"eV_against_the_top_on_the_structures_mesh": 0.0, "parting_Ti1–C2_Å": 2.17, "forming_C2–H6_Å": 1.68, "bonded": "Ti to 4 Si and 2 Ti; H to 1 Si"}, "after": {"eV_against_the_top_on_the_structures_mesh": -1.12, "parting_Ti1–C2_Å": 2.43, "forming_C2–H6_Å": 1.11, "bonded": "Ti to 4 Si and 2 Ti"}}, "at_the_top": {"bonds_to_the_slab_Å": {"Ti1–Si(s)": [2.58, 2.58, 2.59, 2.74], "Ti1–Ti(s)": [2.84, 2.85], "H6–Si(s)": [1.82]}, "own_bonds_Å": {"Ti1–C2": 2.17, "C2–H3": 1.11, "C2–H4": 1.1, "C2–H5": 1.09, "Ti1–H6": 1.84}, "bader_charge_e": 0.66, "bader_charges_e": {"Ti1": 1.19, "C2": -0.38, "H3": 0.0, "H4": 0.03, "H5": 0.04, "H6": -0.22}, "work_function_eV": {"clean": 4.95, "with_it": 4.62}, "d_band_centre_of_the_bonded_atoms_when_clean_eV": 1.01, "largest_move_of_a_slab_atom_Å": 0.28, "wavenumbers_cm-1": "883i 49 104 134 196 215 220 318 401 697 757 1097 1334 1386 1447 2853 2967 3065", "structure_Å": "Ti1 0.00 0.00 0.75; C2 0.37 0.16 2.88; H3 -0.67 -0.19 3.06; H4 1.07 -0.69 2.98; H5 0.61 0.93 3.62; H6 1.03 1.18 1.72; Si(s) -0.48 -0.53 -1.89; Ti(s) -0.67 2.02 -1.14; Ti(s) 2.09 -0.36 -1.14; Si(s) -2.38 0.08 -0.26; Si(s) 0.40 -2.34 -0.27; Si(s) 1.64 1.91 0.17"}}, "run_times": ["a search for a fragment's poses with the learned potential PET-MAD (95 atoms): 245 s on 16 vCPUs (AMD EPYC).", "a search for a step's saddles with the learned potential PET-MAD (96 atoms): 3,341 s on 16 vCPUs (Intel Xeon).", "rev-vdW-DF2 search for a saddle and its ends in our DFT code, with the learned potential PET-MAD choosing the steps, 2 runs (96 atoms): 830 to 842 s each on 16 vCPUs (AMD EPYC).", "rev-vdW-DF2 relaxation of a slab in our DFT code (90 atoms): 52 s on 16 vCPUs (Intel Xeon).", "rev-vdW-DF2 single point on a slab in our DFT code, with a search for lower electronic states, 3 runs (90 to 96 atoms): 31 to 337 s each on 16 vCPUs (AMD EPYC, Intel Xeon).", "r²SCAN+rVV10 single point on a slab in our DFT code, with a search for lower electronic states, 2 runs (90 to 96 atoms): 119 to 156 s each on 16 vCPUs (AMD EPYC).", "optB88-vdW single point on a slab in our DFT code, with a search for lower electronic states, 2 runs (90 to 96 atoms): 33 to 79 s each on 16 vCPUs (AMD EPYC).", "RPBE single point on a slab in our DFT code, with a search for lower electronic states, 2 runs (90 to 96 atoms): 39 to 44 s each on 16 vCPUs (AMD EPYC).", "searches for saddles and their ends with a learned potential, and not DFT (96 atoms): 10 s on one shared H100.", "rev-vdW-DF2 force constants of an adsorbate by finite differences in our DFT code (96 atoms): 639 s on 16 vCPUs (AMD EPYC)."]}